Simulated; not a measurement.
{"formula": "TaNb2In", "space_group": "P4/mmm", "property": "Bader charges", "method": {"name": "r²SCAN, with Bader's analysis of the density", "program": "our DFT code", "known_error": "In our tests on over 100 crystals, our DFT code's and VASP's mean charges of an element differed by 0.01 e in the median, and by about 0.3 e at most, in perchlorates, where our DFT code's match a calculation with all the electrons."}, "notes": ["A Bader charge is not an oxidation state: in a salt it's usually smaller, and in an alloy it also counts how the atoms share the space.", "Our own script averages the atoms' charges, and gives any maximum of the density on a bond between two like atoms of a non-metal or metalloid to those atoms.", "Electrons between the atoms, as in an electride, count as an atom's unless the density has a maximum there.", "The values leave out spin–orbit coupling."], "caution": "The crystal's structure or ground state is in some doubt; see the notes after the results.", "values": {"mean_charges_e": {"Ta": 0.04, "Nb": 0.34, "In": -0.72}, "mean_basin_volumes_Å3": {"Ta": 19.1, "Nb": 17.5, "In": 20.4}}, "structure": {"cell": {"a": 4.542, "c": 3.61}, "sites": [["Ta", "1a", 0, 0, 0], ["Nb", "2e", 0, 0.5, 0.5], ["In", "1c", 0.5, 0.5, 0]], "relaxed_in": "r²SCAN", "starting_structure": "a calculated one from the Alexandria database"}, "ground_state": {"method": "r²SCAN", "program": "our DFT code", "energy_above_hull_meV_per_atom": 38, "magnetic_order": "none"}, "notes_on_the_results": {"notes": ["The remaining notes are on the crystal's structure and ground state.", "Another structure of this formula, one from Alexandria in space group P4/mmm too but with its atoms arranged differently, lies 33 meV per atom below the crystal."]}, "run_times": {"this_property": ["Our DFT code, r²SCAN single point with Bader charges (4 atoms, 2,816 k-points): 26 s on 4 vCPUs (Intel Xeon)."]}}